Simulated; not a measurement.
{"formula": "CuFeO", "space_group": "P4/nmm", "property": "band gap", "method": {"name": "HSE06, without phonons or spin–orbit coupling", "program": "dft", "known_error": "In our tests HSE06 left no gap in two magnets that are measured to have one of about 1 eV or more."}, "notes": ["The calculation keeps the crystal's symmetry, so it could miss a gap that needs orbitals or charges to order, or atoms to pair.", "The remaining notes are on the crystal's structure and ground state.", "r²SCAN binds monovalent Cu in oxides too weakly against divalent Cu and the metal, by about 0.1 eV for each Cu atom in our test against measurement. So it makes Cu₂O unstable against CuO and Cu, though the real one is stable.", "Without a U, r²SCAN can turn an insulating oxide or halide with moments into a metal.", "r²SCAN can give a metal moments that are too large, or that the real one lacks, and can choose the wrong order.", "r²SCAN puts the magnetic metals Cr, Fe and Co too low in energy beside many of their compounds, so this crystal's energy above the hull may be too high."], "caution": "Some of these results are doubtful; see the notes after them.", "structure": {"origin_choice": 2, "cell": {"a": 2.945, "c": 7.123}, "sites": [["Cu", "2c", 0.25, 0.25, 0.0833], ["Fe", "2c", 0.25, 0.25, 0.6811], ["O", "2c", 0.25, 0.25, 0.3734]], "relaxed_in": "r²SCAN", "starting_structure": "a calculated one from the Alexandria database"}, "values": {"band_gap_eV": 0.0}, "ground_state": {"method": "r²SCAN", "program": "dft", "energy_above_hull_meV_per_atom": 286, "band_gap_eV": 0.0, "magnetic_order": "antiferromagnetic"}, "notes_on_the_results": {"notes": ["HSE06's state is the lower of two that were found with the d or f orbitals filled differently, by 54 meV per atom.", "The remaining notes are on the crystal's structure and ground state.", "The crystal's relaxation began in space group Pmmn with 6 atoms in the primitive cell, and ended within 0.03 Å of the higher symmetry of space group P4/nmm."]}, "run_times": {"this_property": ["HSE06 single point with band energies (6 atoms, 324 k-points, bands at 4 k-points, spin-polarised): 2.7 min on 16 vCPUs (AMD EPYC).", "PBEsol+U single point (6 atoms, 36 k-points, spin-polarised): 8 s on 4 vCPUs (AMD EPYC).", "PBEsol+U search for the lowest filling of the orbitals (6 atoms, 36 k-points, spin-polarised, light settings): 48 s on 4 vCPUs (AMD EPYC).", "PBEsol+U single point (6 atoms, 36 k-points, spin-polarised): 6 s on 4 vCPUs (AMD EPYC).", "HSE06 single point with band energies (6 atoms, 324 k-points, bands at 4 k-points, spin-polarised): 64 s on 16 vCPUs (AMD EPYC).", "Together these used 64 vCPU-minutes."]}}